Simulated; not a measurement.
{"formula": "K2PbI2F2", "space_group": "I4/mmm", "property": "band gap", "method": {"name": "HSE06, without phonons or spin–orbit coupling, but for the values that name the coupling", "program": "dft", "known_error": "In our tests on ten halides of Tl or Pb, HSE06 without spin–orbit coupling missed the measured gap by 0.3 eV on average, either way."}, "notes": ["The change that spin–orbit coupling makes to the gap is from HSE06 made self-consistent with it.", "In our tests on five halides of Tl or Pb, HSE06's gap with the coupling was 0.4 to 1.0 eV narrower than the measured one.", "Coordinates of k are in the reciprocal axes of the conventional cell."], "values": {"band_gap_eV": 3.9, "gap_type": "direct", "valence_top_at": "zone-boundary point k = (0.5, 0.5, 0)", "conduction_bottom_at": "zone-boundary point k = (0.5, 0.5, 0)", "least_direct_gap_eV": 3.9, "band_gap_with_spin_orbit_eV": 3.03, "least_direct_gap_with_spin_orbit_eV": 3.03}, "structure": {"cell": {"a": 4.821, "c": 18.037}, "sites": [["K", "4e", 0, 0, 0.3826], ["Pb", "2a", 0, 0, 0], ["I", "4e", 0, 0, 0.1768], ["F", "4c", 0, 0.5, 0]], "relaxed_in": "r²SCAN+rVV10", "starting_structure": "a calculated one from the Alexandria database"}, "ground_state": {"method": "r²SCAN+rVV10", "program": "dft", "energy_above_hull_meV_per_atom": 99, "band_gap_eV": 3.35, "band_gap_with_spin_orbit_eV": 2.52, "magnetic_order": "none"}, "notes_on_the_results": {"notes": ["The valence bands are as high at the zone-boundary point k = (0.5, 0.5, 0.5), to within 0.01 eV."]}, "run_times": {"this_property": ["HSE06 single point with band energies, 2 runs (7 atoms, 25 k-points): 7 s (bands at 2 k-points) and 10 s (bands at 5 k-points) on 16 vCPUs (Intel Xeon).", "HSE06+SOC single point with band energies (7 atoms, 25 k-points, bands at 2 k-points): 49 s on 16 vCPUs (Intel Xeon).", "Together these used 18 vCPU-minutes."]}}